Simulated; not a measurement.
{"formula": "Sc3Ru3Ge2B", "space_group": "P-62m", "property": "surface energy and work function", "of": {"face": "(0 0 0 1)", "terminations": ["Ru3Ge2, with Sc3B at 1.64 Å beneath it as cut", "Sc3B, with Ru3Ge2 at 1.64 Å beneath it as cut"]}, "method": {"name": "r²SCAN on a slab", "program": "dft", "known_error": "In our r²SCAN tests, work functions were 0.2 eV too low on average and up to 0.7 (37 faces of 16 crystals), and five elements' mean surface energies within 21% of measurement; compounds' are untested."}, "notes": ["The surface stress is rough: in our test on one face of a metal, it went from 0.8 to 1.9 N/m with the mesh and the thickness.", "The cut breaks 22.0 Sc–Ru (2.79 to 3.13 Å), 14.7 Sc–Ge (2.71 Å), 7.3 Ru–B (2.30 Å) and 7.3 Sc–Sc (3.27 Å) bonds per nm², for the two new faces together.", "The slab's two sides differ, so its energy and stress are their means, and any pair of numbers is in the order of the terminations.", "The slab is bare and stoichiometric. A learned potential (PET-OMat) chose its cut and starting positions, from which r²SCAN relaxed it, with its middle held. A reconstruction may have been missed, and no other thickness was tried."], "values": {"mean_surface_energy_J_per_m2": 2.09, "work_function_eV": [4.62, 2.96], "mean_tensile_surface_stress_averaged_over_directions_N_per_m": 2.7, "outer_atoms_move_out_from_slab_middle_A": [{"Ru": -0.25, "Ge": 0.21}, {"Sc": 0.07, "B": -0.35}]}, "structure": {"cell": {"a": 6.869, "c": 3.272}, "sites": [["Sc", "3f", 0.3756, 0, 0], ["Ru", "3g", 0.7645, 0, 0.5], ["Ge", "2d", "1/3", "2/3", 0.5], ["B", "1a", 0, 0, 0]], "relaxed_in": "r²SCAN", "starting_structure": "a guess, made by putting other elements into another crystal's structure, and relaxing or resizing it with learned potentials", "slab": {"atoms": 36, "thickness_A": 13.1, "surface_cell": {"a": 6.87, "b": 6.87, "gamma": 120.0}}}, "ground_state": {"method": "r²SCAN", "program": "dft", "energy_above_hull_meV_per_atom": 0, "magnetic_order": "none"}, "run_times": {"this_property": ["The learned potential PET-OMat, first guess at the structure, which DFT may not use (9 atoms): 8 s on 4 vCPUs (AMD EPYC).", "The learned potential PET-OMat, screening and relaxations of candidate slabs, 3 runs (at most 112 atoms): from 34 s (1 face) to 3.9 min (9 faces) on 16 vCPUs, summing to 5.8 min.", "r²SCAN relaxation in a fixed cell, 4 runs (cell with vacuum): from 59 s (36 atoms, 36 k-points, 5 steps) to 2.0 min (27 atoms, 48 k-points, 5 steps) on 16 vCPUs (Intel Xeon), summing to 5.9 min.", "r²SCAN single point, 4 runs (cell with vacuum): from 50 s (36 atoms, 64 k-points) to 70 s (27 atoms, 85 k-points) on 16 vCPUs (Intel Xeon), summing to 4.1 min.", "r²SCAN single point, 3 runs (9 atoms): from 31 s (1,280 k-points) to 2.2 min (1,615 k-points) on 4 vCPUs (Intel Xeon), summing to 4.7 min.", "Together these used 4.5 vCPU-hours.", "These runs were for 4 cuts of its faces together."]}}